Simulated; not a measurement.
{"material": "amorphous Mg₂Sc₂O₅ on GaN", "family": "amorphous insulators on GaN and silicon carbide", "design": {"channel": "GaN", "host": "Sc", "guest": "Mg", "share": 0.5, "nitrogen": 0}, "what": "one cell of amorphous Mg₂Sc₂O₅", "formula": "Mg26Sc26O65", "method": "Quenched from the melt with the learned potential PET-MAD, which also gave the vibrations, and relaxed with its cell in r²SCAN (our DFT code). The gap with vibrations is from one snapshot, so its difference from the gap at rest is noisy. A gap is at Γ. It passes over one filled level for every 20 anions, and up to as many empty ones that are spread over fewer than ten atoms. The optical permittivity is from r²SCAN in VASP.", "check_against_measurements": {"summary": "Barriers for holes were compared with 18 photoemission values from three groups, mostly of simple oxides on GaN. A change of insulator within one group's values was 0.63 eV off, against 1.03 eV for predicting no change, but among the metal oxides alone it was hardly better than predicting no change. Barriers for electrons failed the same check (1.6 eV off, no better than no change), and oxynitrides, the interface's own dipole and the other properties are unchecked.", "properties": {"barrier for holes": {"bar": "missed, with an error in a change of 0.63 eV, where 0.5 was allowed and predicting no change gives 1.03", "least_change_taken_as_resolved": "0.65 eV"}}, "failed": {"barrier for electrons": "an error in a change of 1.63 eV, against a bar of 0.50 and 1.60 for predicting no change"}}, "known_limit": "Against 12 measured cases on GaN and SiC, ten of this method's conduction edges were within about 0.8 eV, as often high as low. MgO's was about 3 eV too low, and that of an oxide of Al and Ti 1.5 eV too high. So a change in the barrier for electrons between insulators was no better than predicting none.", "caveats": ["By our own rule, a cell is partly crystallised if its cations' strongest Bragg peak is over half a perfect crystal's. Glassy ones have 0.15 to 0.4 of it, and some lie between.", "The hybrid's gaps of these glasses can miss those of real films by about 2 eV either way. Silica's is 9.9 eV against a measured 8.9 (Afanas'ev and Stesmans, 2000), and MgO's barriers on GaN are 2.3 eV for holes and 0.1 for electrons, against a measured 1.2 and 2.8 (Supardan and colleagues, 2019)."], "quench_ps": 14.4, "partly_crystallised": false, "density_g_cm3": 3.315, "optical_permittivity_zz": 3.525, "gap_ev": {"r2scan": 4.179, "hse06": 5.199, "dielectric_dependent_pbe0": 6.251, "dielectric_dependent_pbe0_with_vibrations": 5.926}, "cations": {"Mg": {"anions_around": 4.692, "median_bond_angstrom": 2.041}, "Sc": {"anions_around": 5.808, "median_bond_angstrom": 2.096}}, "largest_force_left_ev_angstrom": 0.03, "structure_from_learned_potential": {"lattice_angstrom": [[11.264, 0.0, 0.0], [0.0, 11.264, 0.0], [0.0, 0.0, 11.264]], "sites_fractional": [["Mg", 0.9491, 0.9534, 0.1814], ["O", 0.7537, 0.9009, 0.7383], ["Mg", 0.5962, 0.9556, 0.8348], ["O", 0.166, 0.3859, 0.0745], ["O", 0.3069, 0.2235, 0.8503], ["O", 0.4533, 0.8655, 0.4914], ["O", 0.9242, 0.2791, 0.0514], ["Mg", 0.6171, 0.422, 0.3227], ["O", 0.8592, 0.4216, 0.581], ["Mg", 0.8245, 0.2584, 0.9035], ["O", 0.6984, 0.2711, 0.2431], ["Sc", 0.6694, 0.1279, 0.333], ["O", 0.8103, 0.2011, 0.7228], ["O", 0.2356, 0.8793, 0.6635], ["Sc", 0.7287, 0.0459, 0.0771], ["O", 0.5681, 0.0829, 0.1718], ["O", 0.4445, 0.0318, 0.8595], ["O", 0.059, 0.574, 0.801], ["O", 0.0549, 0.2599, 0.501], ["O", 0.6312, 0.701, 0.5203], ["O", 0.927, 0.5452, 0.1317], ["O", 0.5154, 0.3841, 0.959], ["O", 0.5405, 0.6037, 0.2498], ["O", 0.0405, 0.5544, 0.3745], ["O", 0.238, 0.9373, 0.9247], ["Mg", 0.1891, 0.4682, 0.6962], ["Sc", 0.0759, 0.2383, 0.1436], ["O", 0.8934, 0.9868, 0.0128], ["Mg", 0.3118, 0.3724, 0.1928], ["Mg", 0.346, 0.3545, 0.9548], ["Sc", 0.3576, 0.627, 0.2253], ["Sc", 0.4379, 0.1721, 0.7383], ["Sc", 0.3821, 0.148, 0.2581], ["O", 0.3668, 0.663, 0.4102], ["Sc", 0.2806, 0.7912, 0.509], ["O", 0.0937, 0.8759, 0.1099], ["Mg", 0.0812, 0.9683, 0.6414], ["Sc", 0.8379, 0.3711, 0.1854], ["O", 0.2935, 0.4168, 0.5585], ["O", 0.9493, 0.0517, 0.5578], ["Sc", 0.3202, 0.091, 0.9837], ["Mg", 0.6413, 0.67, 0.7951], ["Mg", 0.7729, 0.8585, 0.3349], ["O", 0.0512, 0.3464, 0.7548], ["Sc", 0.9097, 0.4914, 0.7391], ["O", 0.248, 0.506, 0.2768], ["O", 0.2851, 0.4732, 0.8413], ["O", 0.9668, 0.2962, 0.2885], ["Sc", 0.7653, 0.057, 0.6123], ["O", 0.5276, 0.5426, 0.7465], ["Mg", 0.961, 0.4052, 0.4303], ["O", 0.5832, 0.6452, 0.9665], ["O", 0.6154, 0.8316, 0.2464], ["Mg", 0.3517, 0.8818, 0.7989], ["Mg", 0.4704, 0.4371, 0.6088], ["Mg", 0.6117, 0.4051, 0.8226], ["Sc", 0.5322, 0.7298, 0.3788], ["Mg", 0.1356, 0.2289, 0.8551], ["Mg", 0.6757, 0.76, 0.0765], ["O", 0.6883, 0.181, 0.9763], ["O", 0.8148, 0.7073, 0.9715], ["Sc", 0.1228, 0.7341, 0.748], ["Mg", 0.1554, 0.5197, 0.9492], ["Mg", 0.888, 0.6228, 0.2918], ["O", 0.2831, 0.7221, 0.8598], ["O", 0.3806, 0.2337, 0.0845], ["Sc", 0.956, 0.1412, 0.3927], ["O", 0.1524, 0.8194, 0.3932], ["O", 0.8789, 0.7851, 0.2079], ["O", 0.8613, 0.7099, 0.4453], ["O", 0.7678, 0.1814, 0.4776], ["O", 0.3049, 0.0223, 0.3783], ["O", 0.3304, 0.0146, 0.1484], ["O", 0.7029, 0.4416, 0.0924], ["O", 0.0161, 0.8184, 0.8801], ["O", 0.5064, 0.1544, 0.3961], ["Sc", 0.4239, 0.0487, 0.5041], ["Sc", 0.8349, 0.7907, 0.6038], ["O", 0.5568, 0.3006, 0.6955], ["Sc", 0.235, 0.7891, 0.0293], ["Sc", 0.9783, 0.2125, 0.6585], ["Sc", 0.5711, 0.2645, 0.0934], ["O", 0.0579, 0.0623, 0.2678], ["O", 0.0585, 0.0891, 0.7743], ["Sc", 0.5847, 0.8576, 0.6065], ["Sc", 0.973, 0.7285, 0.0609], ["O", 0.3294, 0.1589, 0.5998], ["O", 0.7893, 0.4311, 0.8541], ["O", 0.1808, 0.6437, 0.5848], ["O", 0.6612, 0.9093, 0.989], ["O", 0.4883, 0.3796, 0.214], ["O", 0.132, 0.6446, 0.0682], ["O", 0.8085, 0.0258, 0.2636], ["O", 0.5657, 0.0385, 0.6453], ["O", 0.2486, 0.2532, 0.3015], ["Mg", 0.8051, 0.5366, 0.9954], ["Mg", 0.835, 0.8638, 0.892], ["O", 0.5206, 0.806, 0.7641], ["O", 0.7909, 0.4867, 0.3445], ["Sc", 0.5438, 0.5158, 0.0882], ["O", 0.6111, 0.4366, 0.4993], ["Mg", 0.4813, 0.9219, 0.1679], ["O", 0.3679, 0.5558, 0.0544], ["Mg", 0.0419, 0.7056, 0.4724], ["Mg", 0.0967, 0.5188, 0.1962], ["Sc", 0.1994, 0.9391, 0.2648], ["Mg", 0.2359, 0.5388, 0.4454], ["O", 0.1368, 0.1386, 0.008], ["O", 0.7935, 0.6347, 0.6902], ["O", 0.3447, 0.7955, 0.1716], ["O", 0.0055, 0.8065, 0.6256], ["Mg", 0.2364, 0.2629, 0.4823], ["Sc", 0.4106, 0.5978, 0.8749], ["O", 0.7331, 0.9171, 0.4997], ["Sc", 0.0645, 0.9864, 0.9373], ["Mg", 0.7053, 0.3069, 0.5887], ["Sc", 0.7445, 0.5565, 0.5112]]}, "structure_after_r2scan": {"lattice_angstrom": [[11.211, -0.038, 0.06], [-0.038, 11.524, 0.133], [0.06, 0.133, 11.015]], "sites_fractional": [["Mg", 0.9405, 0.9529, 0.181], ["O", 0.7545, 0.8966, 0.7443], ["Mg", 0.5922, 0.9473, 0.8345], ["O", 0.1685, 0.3836, 0.0754], ["O", 0.3104, 0.2287, 0.8535], ["O", 0.4552, 0.864, 0.4872], ["O", 0.9246, 0.2782, 0.0504], ["Mg", 0.6268, 0.4211, 0.3176], ["O", 0.857, 0.4226, 0.5884], ["Mg", 0.8212, 0.2585, 0.9047], ["O", 0.7044, 0.2656, 0.2417], ["Sc", 0.6679, 0.1223, 0.3331], ["O", 0.8087, 0.1987, 0.7251], ["O", 0.239, 0.89, 0.6532], ["Sc", 0.7224, 0.0377, 0.0764], ["O", 0.5627, 0.0795, 0.1752], ["O", 0.4445, 0.0324, 0.8592], ["O", 0.0621, 0.5762, 0.8069], ["O", 0.054, 0.2668, 0.504], ["O", 0.6263, 0.6986, 0.5158], ["O", 0.9382, 0.549, 0.1296], ["O", 0.5248, 0.373, 0.9623], ["O", 0.5238, 0.6009, 0.2428], ["O", 0.046, 0.5576, 0.3789], ["O", 0.2347, 0.9472, 0.9134], ["Mg", 0.188, 0.4737, 0.697], ["Sc", 0.076, 0.24, 0.1436], ["O", 0.8858, 0.983, 0.0076], ["Mg", 0.3181, 0.3624, 0.2034], ["Mg", 0.3501, 0.3598, 0.956], ["Sc", 0.3426, 0.629, 0.2018], ["Sc", 0.4421, 0.1756, 0.7417], ["Sc", 0.382, 0.1294, 0.261], ["O", 0.3445, 0.6868, 0.3828], ["Sc", 0.2737, 0.8139, 0.4894], ["O", 0.0918, 0.8846, 0.1121], ["Mg", 0.0827, 0.9737, 0.6409], ["Sc", 0.8421, 0.3699, 0.1836], ["O", 0.2927, 0.425, 0.5569], ["O", 0.9511, 0.0591, 0.56], ["Sc", 0.3184, 0.0912, 0.9839], ["Mg", 0.6401, 0.6673, 0.7877], ["Mg", 0.7687, 0.852, 0.3353], ["O", 0.0503, 0.3496, 0.7567], ["Sc", 0.913, 0.4902, 0.7455], ["O", 0.2555, 0.4963, 0.2793], ["O", 0.2914, 0.4791, 0.8348], ["O", 0.9758, 0.3088, 0.2891], ["Sc", 0.7659, 0.0547, 0.6168], ["O", 0.5283, 0.5421, 0.7404], ["Mg", 0.9599, 0.4122, 0.434], ["O", 0.5864, 0.6329, 0.9593], ["O", 0.6153, 0.823, 0.2463], ["Mg", 0.3507, 0.8857, 0.7921], ["Mg", 0.4692, 0.4358, 0.6079], ["Mg", 0.6138, 0.4098, 0.8206], ["Sc", 0.5221, 0.7245, 0.3699], ["Mg", 0.1378, 0.2348, 0.859], ["Mg", 0.6588, 0.7503, 0.0753], ["O", 0.6886, 0.1768, 0.9796], ["O", 0.8143, 0.7139, 0.9848], ["Sc", 0.1251, 0.7343, 0.7467], ["Mg", 0.1736, 0.5298, 0.9597], ["Mg", 0.8925, 0.6211, 0.2946], ["O", 0.2795, 0.7273, 0.8571], ["O", 0.3801, 0.2245, 0.0908], ["Sc", 0.9533, 0.1541, 0.3985], ["O", 0.1309, 0.8297, 0.3844], ["O", 0.8887, 0.784, 0.2171], ["O", 0.8607, 0.702, 0.4523], ["O", 0.7696, 0.1799, 0.4762], ["O", 0.295, 0.002, 0.3927], ["O", 0.3253, 0.9984, 0.1508], ["O", 0.7079, 0.4616, 0.1149], ["O", 0.0236, 0.8175, 0.8884], ["O", 0.5028, 0.1395, 0.399], ["Sc", 0.4173, 0.0426, 0.5158], ["Sc", 0.8367, 0.7895, 0.6074], ["O", 0.5596, 0.3026, 0.6969], ["Sc", 0.2362, 0.8056, 0.0234], ["Sc", 0.9785, 0.2148, 0.6637], ["Sc", 0.5682, 0.2542, 0.0962], ["O", 0.0423, 0.0735, 0.264], ["O", 0.0613, 0.0944, 0.7759], ["Sc", 0.5859, 0.8535, 0.5988], ["Sc", 0.9806, 0.7277, 0.07], ["O", 0.332, 0.1653, 0.602], ["O", 0.7901, 0.4316, 0.8629], ["O", 0.18, 0.6539, 0.5825], ["O", 0.632, 0.9063, 0.0035], ["O", 0.4948, 0.371, 0.216], ["O", 0.1534, 0.6521, 0.0885], ["O", 0.7954, 0.0167, 0.2572], ["O", 0.5681, 0.0324, 0.6446], ["O", 0.2528, 0.2377, 0.3084], ["Mg", 0.8038, 0.5461, 0.9994], ["Mg", 0.8453, 0.8563, 0.8919], ["O", 0.5179, 0.8021, 0.7633], ["O", 0.7996, 0.4842, 0.3503], ["Sc", 0.5408, 0.5056, 0.0883], ["O", 0.6113, 0.4362, 0.4967], ["Mg", 0.492, 0.9161, 0.1409], ["O", 0.3655, 0.5329, 0.0436], ["Mg", 0.0407, 0.7075, 0.473], ["Mg", 0.1, 0.51, 0.2042], ["Sc", 0.1773, 0.9561, 0.2669], ["Mg", 0.2356, 0.5506, 0.4432], ["O", 0.1365, 0.1369, 0.0112], ["O", 0.7943, 0.6335, 0.6954], ["O", 0.3851, 0.7805, 0.1104], ["O", 0.0056, 0.8142, 0.6286], ["Mg", 0.2386, 0.2719, 0.4864], ["Sc", 0.412, 0.6064, 0.8687], ["O", 0.7407, 0.9149, 0.5026], ["Sc", 0.0621, 0.9916, 0.9371], ["Mg", 0.7074, 0.3059, 0.5871], ["Sc", 0.7425, 0.5576, 0.5154]]}, "run_times": ["r²SCAN and HSE06 on the channel's crystal in our DFT code (4 atoms): 11 s on 16 vCPUs (Intel Xeon).", "melt, quench and vibrations of the glass with PET-MAD, 6 runs (117 atoms): 1,901 to 2,045 s each on 4 vCPUs (AMD EPYC).", "r²SCAN relaxation of the glass in our DFT code, 6 runs (117 atoms): 92 to 457 s each on 16 vCPUs (AMD EPYC, Intel Xeon).", "levels of the glass in our DFT code, once with HSE06 and twice with dielectric-dependent PBE0, 6 runs (117 atoms): 309 to 605 s each on 16 vCPUs (AMD EPYC, Intel Xeon).", "melt and quench of the insulator on the channel with PET-MAD, 10 runs (303 atoms): 755 to 2,716 s each on 16 vCPUs (AMD EPYC, Intel Xeon).", "r²SCAN relaxation of the stack in our DFT code, 10 runs (393 atoms): 324 to 659 s each on 16 vCPUs (AMD EPYC, Intel Xeon)."]}